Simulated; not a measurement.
{"formula": "Cs3Nb2Br9", "space_group": "P6_3/mmc", "property": "effective masses", "method": {"name": "r²SCAN+rVV10 without spin–orbit coupling or phonons, as the bare bands' conductivity masses, averaged over each edge's carriers at 300 K", "program": "The DFT code and BoltzTraP2 26.3.1", "known_error": "We have no test on magnets or on bands as narrow as its electrons' and holes', whose masses depend strongly on the functional, and whose real carriers often hop as small polarons."}, "notes": ["A carrier's mass is the harmonic mean over directions.", "The distance to the next band is the least at one k-point, among the states within 0.1 eV of the edge.", "The masses are averaged over magnetic domains.", "Spin–orbit coupling splits a degenerate valence top, and can make the holes' density-of-states mass lighter.", "The moments are held in their order, which a real crystal may have lost at 300 K. Another order, even of nearly the same energy, can halve or double a heavy mass.", "Values are capped at 50 mₑ. A heavier mass is only rough, and the interpolation's noise can make it far too light.", "The remaining notes are on the crystal's structure and ground state.", "Without a U, the gap in r²SCAN+rVV10 of a compound with moments on an open d shell can be several times too narrow.", "r²SCAN+rVV10 can choose the wrong magnetic order, or give one to a crystal that really has none."], "caution": "Some of these results are doubtful; see the notes after them.", "structure": {"cell": {"a": 7.697, "c": 18.062}, "sites": [["Cs", "2b", 0, 0, 0.25], ["Cs", "4f", "1/3", "2/3", 0.0736], ["Nb", "4f", "1/3", "2/3", 0.6754], ["Br", "6h", 0.493, 0.986, 0.25], ["Br", "12k", 0.1728, 0.3456, 0.5929]], "relaxed_in": "r²SCAN+rVV10", "starting_structure": "a calculated one from the Materials Cloud three-dimensional crystals database, as copied in the data set Massive Atomic Diversity"}, "values": {"electron_mass_mₑ": 28, "electron_masses_by_direction_mₑ": {"in the ab plane": 39, "along c": 18}, "electron_density_of_states_mass_mₑ": 12, "effective_density_of_conduction_states_at_300_K_per_cm3": 9.9e+20, "distance_to_the_next_conduction_band_of_its_spin_eV": 0.0, "hole_mass_mₑ": 3.9, "hole_masses_by_direction_mₑ": {"in the ab plane": 2.6, "along c": "over 50"}, "hole_density_of_states_mass_mₑ": 5.3, "effective_density_of_valence_states_at_300_K_per_cm3": 3e+20, "distance_to_the_next_valence_band_of_its_spin_eV": 0.0}, "ground_state": {"method": "r²SCAN+rVV10", "program": "dft", "energy_above_hull_meV_per_atom": 0, "magnetic_order": "antiferromagnetic"}, "notes_on_the_results": {"notes": ["Holes: 2.61 mₑ in the ab plane and 140 along c, with a harmonic mean of 3.88. Their density-of-states mass, with all bands and valleys, is 5.26 mₑ. Two bands of one spin meet at the edge.", "The magnetic cell is twice as large as the crystal's primitive cell. That folds the bands, so the next band can be the same one, brought from another wavevector.", "A check of the slopes at some points suggests that the interpolation makes the electrons about 7% too light."]}, "run_times": {"this_property": ["r²SCAN+rVV10 single point with band energies, 6 runs (56 atoms, 30 k-points, spin-polarised): from 99 s (bands at 12 k-points) to 7.5 min (bands at 160 k-points) on 16 vCPUs (AMD EPYC), summing to 36 min.", "BoltzTraP2, band interpolation and Boltzmann transport (56 atoms, 24 bands, 64 irreducible k-points): 4 s on 4 vCPUs (Intel Xeon).", "Together these used 9.7 vCPU-hours."]}}